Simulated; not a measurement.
{"formula": "NaLiMgGe", "space_group": "F-43m", "property": "effective masses", "method": {"name": "r²SCAN without spin–orbit coupling or phonons, as the bare bands' conductivity masses, averaged over each edge's carriers at 300 K", "program": "The DFT code and BoltzTraP2 26.3.1", "known_error": "In our tests against HSE06 with spin–orbit coupling, r²SCAN's mean masses were 8% off for the electrons of 12 semiconductors and 13% off for the holes of nine, which were mostly too light."}, "notes": ["The distance to the next band is the least at one k-point, among the states within 0.1 eV of the edge.", "Spin–orbit coupling splits a degenerate valence top, and in our tests on nine cubic crystals made the holes' density-of-states mass 1.8 times lighter."], "caution": "The crystal's structure or ground state is in some doubt; see the notes after the results.", "values": {"electron_mass_mₑ": 0.25, "electron_density_of_states_mass_mₑ": 0.56, "effective_density_of_conduction_states_at_300_K_per_cm3": 1.1e+19, "conduction_bottom_at": "X", "distance_to_the_next_conduction_band_eV": 0.95, "hole_mass_mₑ": 0.28, "hole_density_of_states_mass_mₑ": 1.3, "effective_density_of_valence_states_at_300_K_per_cm3": 3.6e+19, "valence_top_at": "Γ", "distance_to_the_next_valence_band_eV": 0.0}, "structure": {"cell": {"a": 6.66}, "sites": [["Na", "4a", 0, 0, 0], ["Li", "4c", 0.25, 0.25, 0.25], ["Mg", "4d", 0.75, 0.75, 0.75], ["Ge", "4b", 0.5, 0.5, 0.5]], "relaxed_in": "r²SCAN", "starting_structure": "a calculated one from the Alexandria database"}, "ground_state": {"method": "r²SCAN", "program": "dft", "energy_above_hull_meV_per_atom": 51, "magnetic_order": "none"}, "notes_on_the_results": {"notes": ["Three bands meet at the valence top, to within 5 meV.", "The remaining notes are on the crystal's structure and ground state.", "In r²SCAN, a gap as narrow as this crystal's is often half the real one, or less."]}, "run_times": {"this_property": ["r²SCAN single point with band energies, 6 runs (4 atoms, 7×7×7 k-mesh): from 6 s (bands at 35 k-points) to 21 s (bands at 320 k-points) on 4 vCPUs (Intel Xeon), summing to 73 s.", "BoltzTraP2, band interpolation and Boltzmann transport (4 atoms, 4 bands, 540 irreducible k-points): 32 s on 4 vCPUs (AMD EPYC).", "Together these used 7.0 vCPU-minutes."]}}